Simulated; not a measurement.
{"material": "amorphous Ge₃₁Sb₁₈Te₃₄Se₁₇", "family": "selector and phase-change alloys", "design": {"base": "Te", "second": "Sb", "second_percent": 18, "third": "Se", "third_percent": 17, "fourth": "Ge", "fourth_percent": 31}, "nominal_atomic_percent": {"Ge": 31.0, "Sb": 18.0, "Se": 17.0, "Te": 34.0}, "method": "One cell of this glass, which learned potentials quenched from the melt and DFT then relaxed. One cell's values scatter about the glass's. The melts were cooled under a load, which was chosen to bring six trial glasses near their measured densities. So fast a quench leaves more disorder than a real glass has, and the composition may really crystallise or unmix. The cells were relaxed in r²SCAN+rVV10 at one k-point, without spin, first by VASP and then more tightly by our DFT code, which moved this cell's atoms by up to 1.43 Å. The density, the neighbours, the spectrum and HSE06's levels are our DFT code's, of the cells as it left them. The moduli, the formation energy and any dielectric constant are VASP's, of the cells as VASP had left them. A cell counts as relaxed if no force is over 0.15 eV/Å. A learned potential proposes how the ions follow a strain or a field, and directions in which it slides are pinned. That can leave one cell's modulus a fifth too high. The moduli are Voigt's averages, an upper bound. Neighbours are counted within 0.4 Å of the sum of their covalent radii but not across four-membered rings, and their means are over the atoms. The mean bond length averages each kind of bond's median. The formation energy is from the elements' crystals and molecules, whose runs had their own cutoff and k-meshes, with no correction. The electrons' responses are plain r²SCAN's. The spectrum is our DFT code's, of independent electrons on a 2×2×2 mesh, with the empty bands raised by HSE06's shift. Tauc's line is fitted where α is 100,000 to 400,000 per cm. The index is at 1550 nm, from that spectrum alone. The index leaves out the defects' absorption, below the Tauc gap or under 0.25 eV in r²SCAN. A nearly gapless cell's index can be a fifth from the others'. In plain r²SCAN this cell's gap is 0.56 eV at Γ, but 0.29 eV on the spectrum's mesh, so a gap at Γ overstates its band gap.", "check_against_measurements": {"summary": "Against measurements on chalcogenide films and glasses, this method's mean error, and its root-mean-square error in a change, were: density 3% low and 4% (32 cases, and 1 with no value); Young's modulus 14% low and 20% (32 cases); index 7% high and 11% (18 cases); dielectric constant κ 4% high and 24% (8 cases, and 2 with no value); Tauc gap 22% low and 29% (27 cases). Over amorphous materials of all sorts, they were 1% high and 2% for 50 bond lengths, and 1% high and 13% for 53 coordination numbers. Between like materials the Tauc gap did no better than predicting no change. There were too few cases to judge dielectric constant κ. No formation energy or thermal conductivity was compared. The check didn't have our DFT code's relaxation, spectra and levels, so the errors with those are untested.", "properties": {"density": {"bar": "met", "least_change_taken_as_resolved": "10%"}, "Young's modulus": {"bar": "missed, with an error in a change of 20%, against a bar of 13% and 44% for predicting no change", "least_change_taken_as_resolved": "22%"}, "refractive index": {"bar": "missed, with an error in a change of 11%, against a bar of 3.5% and 22% for predicting no change", "least_change_taken_as_resolved": "13%"}, "mean bond length": {"bar": "missed, with an error in a change of 2.7% among films, against a bar of 2% and 22% for predicting no change", "least_change_taken_as_resolved": "4%"}, "mean coordination number": {"bar": "missed, with an error in a change of 13% (15% among films), against a bar of 10% and 69% for predicting no change", "least_change_taken_as_resolved": "17%"}}, "failed": {"Tauc gap, between like materials": "an error in a change of 29%, against a bar of 9% and 24% for predicting no change"}}, "atoms_in_the_cell": {"Ge": 31, "Sb": 18, "Se": 17, "Te": 34}, "density_g_per_cm3": 5.521, "youngs_modulus_gpa": null, "mean_coordination": 2.86, "mean_bond_length_angstrom": 2.713, "formation_energy_ev_per_atom": 0.002, "refractive_index": 4.893, "tauc_gap_ev": 0.464, "bulk_modulus_gpa": null, "shear_modulus_gpa": null, "hse06_gap_between_levels_at_gamma_ev": 0.792, "failures": ["It gave no response to a field. As VASP had left it, its gap in r²SCAN is under 0.25 eV, which is too narrow for a finite field."], "structure_from_the_learned_potential": {"cubic_cell_side_angstrom": 14.429, "positions_angstrom": {"Ge": [[1.678, 3.864, 12.961], [1.122, 0.784, 0.381], [14.397, 5.224, 11.637], [12.069, 2.444, 1.084], [3.127, 1.356, 3.755], [6.687, 3.719, 9.568], [10.734, 6.048, 10.324], [12.137, 0.885, 3.028], [13.556, 7.356, 12.59], [5.778, 2.46, 13.073], [7.034, 9.436, 5.639], [6.82, 9.358, 3.146], [3.346, 1.139, 10.566], [2.374, 8.684, 0.132], [6.25, 7.465, 8.907], [10.624, 10.622, 5.522], [8.61, 8.425, 12.393], [11.827, 12.308, 8.716], [12.706, 7.769, 0.501], [5.225, 6.256, 12.614], [7.206, 5.366, 6.0], [8.415, 0.002, 7.072], [4.998, 13.977, 0.916], [0.866, 5.871, 2.692], [11.758, 6.122, 2.177], [14.239, 1.107, 6.075], [14.354, 11.096, 13.996], [9.493, 14.131, 0.641], [7.597, 2.036, 3.721], [6.629, 11.639, 0.308], [12.901, 8.392, 7.458]], "Sb": [[8.82, 4.553, 13.246], [9.588, 3.741, 4.608], [2.1, 12.103, 2.64], [14.4, 11.406, 5.481], [5.349, 11.922, 7.737], [2.78, 9.432, 4.876], [7.057, 14.048, 10.849], [10.426, 13.237, 3.018], [13.951, 11.47, 10.092], [10.514, 10.512, 12.365], [3.978, 5.103, 3.421], [10.846, 2.759, 9.083], [7.652, 7.053, 2.024], [1.393, 3.212, 8.673], [1.632, 13.416, 9.43], [4.543, 10.339, 11.542], [8.027, 6.101, 10.852], [10.866, 9.752, 0.768]], "Se": [[11.895, 8.179, 11.025], [3.095, 11.281, 9.361], [7.862, 2.143, 11.633], [8.621, 12.531, 13.417], [5.442, 5.366, 7.774], [6.514, 4.599, 14.41], [11.726, 2.134, 4.998], [9.618, 7.013, 14.118], [0.397, 10.022, 7.619], [7.884, 11.324, 2.372], [13.215, 5.471, 3.903], [4.716, 14.12, 12.104], [10.418, 4.139, 1.631], [7.661, 14.306, 4.639], [7.762, 11.553, 6.362], [0.382, 8.233, 1.724], [5.912, 6.633, 4.244]], "Te": [[0.599, 5.864, 9.198], [1.061, 1.333, 12.056], [6.852, 10.885, 9.96], [8.538, 7.619, 6.79], [12.606, 11.755, 1.844], [12.071, 13.001, 6.155], [10.677, 9.987, 8.2], [4.791, 9.04, 6.953], [4.35, 3.941, 11.118], [2.155, 6.667, 5.159], [11.263, 5.354, 7.877], [8.656, 2.695, 7.172], [11.966, 4.201, 11.809], [2.309, 12.582, 14.299], [4.498, 13.358, 3.593], [3.162, 6.15, 14.387], [10.254, 14.003, 9.855], [13.494, 1.523, 8.843], [13.013, 12.766, 12.435], [6.346, 8.995, 13.717], [5.96, 0.496, 8.344], [3.911, 7.781, 10.482], [3.489, 1.99, 1.07], [1.48, 3.274, 5.857], [5.27, 2.806, 4.806], [9.975, 7.422, 3.594], [4.248, 9.571, 2.447], [7.32, 1.225, 1.117], [14.381, 3.651, 0.711], [1.865, 13.669, 6.634], [0.998, 9.135, 12.193], [0.252, 0.126, 3.291], [10.995, 1.209, 13.536], [12.792, 9.023, 4.793]]}}, "structure_relaxed_by_dft": {"cubic_cell_side_angstrom": 14.494, "positions_angstrom": {"Ge": [[1.411, 3.657, 12.904], [1.287, 0.547, 0.681], [14.368, 4.245, 10.83], [11.962, 2.629, 1.31], [3.38, 1.088, 4.136], [6.597, 3.844, 9.781], [10.478, 6.029, 10.088], [11.935, 1.015, 3.225], [13.304, 6.541, 12.684], [5.798, 2.411, 13.227], [6.863, 9.9, 5.342], [6.848, 9.449, 2.867], [3.411, 1.112, 10.699], [1.985, 8.27, 0.091], [6.132, 7.73, 9.116], [10.275, 10.542, 6.061], [8.828, 8.546, 12.256], [12.118, 12.447, 8.802], [12.635, 7.502, 0.509], [4.962, 6.194, 12.695], [7.204, 5.929, 6.198], [9.628, 0.51, 6.223], [5.184, 13.929, 1.06], [0.688, 5.454, 2.922], [11.589, 6.112, 2.332], [14.425, 0.745, 6.156], [14.331, 10.982, 0.101], [9.552, 14.195, 0.453], [7.318, 2.952, 3.66], [6.857, 11.644, 14.328], [12.785, 8.223, 8.095]], "Sb": [[8.821, 4.739, 13.31], [9.151, 4.275, 5.299], [2.458, 12.437, 3.341], [14.299, 10.825, 5.6], [5.431, 12.31, 7.897], [2.708, 9.61, 3.96], [7.087, 14.298, 10.815], [10.198, 13.477, 2.98], [14.33, 11.543, 10.05], [11.079, 10.742, 12.649], [3.926, 4.916, 3.852], [11.744, 2.527, 8.501], [7.737, 7.001, 2.116], [2.033, 4.19, 7.52], [1.762, 13.684, 9.274], [4.615, 10.435, 11.623], [7.911, 6.244, 10.898], [11.014, 9.682, 0.877]], "Se": [[11.701, 7.762, 11.233], [3.328, 11.552, 9.306], [7.793, 2.319, 11.617], [9.067, 12.524, 13.199], [5.455, 5.687, 7.843], [6.525, 4.633, 14.412], [11.35, 2.124, 5.247], [9.522, 7.165, 14.228], [0.581, 10.022, 7.906], [8.013, 11.316, 1.984], [12.988, 5.075, 3.946], [4.855, 14.218, 12.178], [10.176, 4.234, 1.695], [8.066, 0.654, 4.295], [8.041, 11.886, 5.99], [0.194, 7.826, 1.854], [5.913, 6.679, 4.267]], "Te": [[0.5, 6.109, 9.039], [1.281, 0.951, 12.443], [6.927, 10.941, 9.991], [8.249, 8.278, 6.888], [12.557, 11.654, 2.221], [12.158, 12.768, 6.179], [10.57, 10.318, 8.785], [4.393, 9.712, 6.196], [4.178, 3.987, 11.115], [2.322, 6.43, 5.583], [11.043, 6.024, 7.593], [8.785, 2.734, 7.661], [11.623, 3.827, 11.123], [2.274, 12.424, 0.437], [5.133, 13.298, 3.762], [2.966, 5.768, 14.461], [10.898, 0.042, 9.842], [0.257, 2.151, 9.038], [13.206, 12.678, 12.803], [6.446, 9.004, 13.498], [5.876, 0.646, 8.425], [3.77, 7.964, 10.518], [3.683, 1.787, 1.373], [1.053, 2.994, 5.158], [5.145, 2.85, 5.434], [9.94, 7.586, 3.754], [4.475, 9.247, 1.79], [7.37, 1.082, 0.801], [14.301, 3.716, 0.689], [2.191, 13.705, 6.474], [0.484, 8.578, 12.382], [14.308, 0.009, 3.498], [11.23, 1.264, 13.734], [12.925, 8.411, 5.376]]}}, "structure_as_vasp_had_left_it": {"cubic_cell_side_angstrom": 14.489, "positions_angstrom": {"Ge": [[1.61, 3.863, 13.156], [1.09, 0.724, 0.528], [14.433, 5.181, 11.717], [12.02, 2.445, 1.115], [3.202, 1.114, 3.958], [6.685, 3.828, 9.685], [10.777, 6.119, 10.262], [12.119, 0.996, 3.14], [13.623, 7.372, 12.637], [5.838, 2.437, 13.171], [6.982, 9.443, 5.637], [6.915, 9.321, 3.133], [3.373, 1.153, 10.66], [2.413, 8.746, 0.094], [6.279, 7.648, 8.909], [10.43, 10.736, 5.647], [8.671, 8.456, 12.444], [11.759, 12.389, 8.847], [12.843, 7.833, 0.52], [5.191, 6.288, 12.632], [7.271, 5.388, 6.107], [8.626, 0.046, 7.11], [4.999, 14.053, 0.909], [0.871, 5.954, 2.634], [11.816, 6.176, 2.17], [14.383, 1.013, 6.193], [14.398, 11.172, 14.129], [9.416, 14.128, 0.64], [7.578, 2.214, 3.724], [6.65, 11.557, 0.243], [13.001, 8.505, 7.469]], "Sb": [[8.916, 4.595, 13.265], [9.678, 3.833, 4.771], [2.2, 12.166, 2.814], [14.219, 11.487, 5.354], [5.324, 11.901, 7.795], [2.777, 9.46, 4.558], [7.123, 14.109, 10.909], [10.393, 13.392, 3.099], [13.989, 11.554, 10.099], [10.591, 10.61, 12.463], [4.125, 4.985, 3.412], [11.061, 2.816, 8.777], [7.736, 6.997, 1.995], [1.674, 3.268, 8.557], [1.611, 13.521, 9.465], [4.555, 10.457, 11.565], [8.05, 6.174, 10.866], [10.926, 9.778, 0.774]], "Se": [[11.962, 8.171, 11.052], [3.055, 11.252, 9.454], [7.86, 2.133, 11.679], [8.636, 12.438, 13.387], [5.505, 5.464, 7.897], [6.603, 4.577, 14.437], [11.823, 2.324, 5.12], [9.733, 7.014, 14.15], [0.364, 10.207, 7.523], [7.983, 11.264, 2.295], [13.311, 5.6, 3.912], [4.723, 14.178, 12.134], [10.42, 4.209, 1.691], [7.834, 0.028, 4.635], [7.632, 11.628, 6.266], [0.454, 8.407, 1.766], [6.023, 6.561, 4.201]], "Te": [[0.66, 5.815, 9.279], [1.109, 1.364, 12.165], [6.91, 10.92, 9.98], [8.563, 7.704, 6.822], [12.561, 11.891, 1.81], [11.92, 13.106, 6.247], [10.658, 10.034, 8.315], [4.707, 9.002, 6.865], [4.319, 3.937, 11.199], [2.258, 6.616, 4.997], [11.349, 5.474, 7.774], [8.584, 2.762, 7.26], [11.969, 4.135, 11.64], [2.316, 12.57, 14.481], [4.738, 13.276, 3.586], [3.196, 6.197, 14.462], [10.277, 14.179, 9.994], [13.889, 1.501, 8.961], [13.108, 12.83, 12.489], [6.409, 8.952, 13.763], [6.084, 0.327, 8.286], [3.952, 7.872, 10.537], [3.465, 1.91, 1.244], [1.245, 3.328, 5.789], [5.166, 2.847, 5.052], [9.994, 7.405, 3.632], [4.414, 9.446, 2.282], [7.279, 1.184, 1.129], [14.409, 3.558, 0.837], [1.935, 13.658, 6.638], [0.968, 9.218, 12.256], [0.119, 0.027, 3.353], [10.987, 1.149, 13.634], [12.636, 9.139, 4.807]]}}, "notes_on_the_results": {"why_null": "Values of youngs_modulus_gpa, bulk_modulus_gpa and shear_modulus_gpa that aren't known to be sound are left out."}, "run_times": ["melt and quench on a learned NEP in LAMMPS, and an anneal on PET-MAD-S 1.6, 6 runs (100 atoms): 738 to 1,165 s each on 4 vCPUs (AMD EPYC, Intel Xeon).", "r²SCAN+rVV10 relaxation in our DFT code, 6 runs (100 atoms): 103 to 1,007 s each on 8 vCPUs (AMD EPYC, Intel Xeon).", "r²SCAN optical spectrum and HSE06 levels in our DFT code, 6 runs (100 atoms): 118 to 244 s each on 16 vCPUs (AMD EPYC)."]}